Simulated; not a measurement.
{"formula": "Fr2AgAmI6", "space_group": "Fm-3m", "property": "Bader charges", "method": {"name": "r²SCAN+rVV10, with Bader's analysis of the density", "program": "our DFT code", "known_error": "In our tests on over 100 crystals, our DFT code's and VASP's mean charges of an element differed by 0.01 e in the median, and by about 0.3 e at most, in perchlorates, where our DFT code's match a calculation with all the electrons."}, "notes": ["A Bader charge is not an oxidation state: in a salt it's usually smaller, and in an alloy it also counts how the atoms share the space.", "Our own script averages the atoms' charges, and gives any maximum of the density on a bond between two like atoms of a non-metal or metalloid to those atoms.", "Electrons between the atoms, as in an electride, count as an atom's unless the density has a maximum there.", "The values leave out spin–orbit coupling.", "The remaining notes are on the crystal's structure and ground state.", "Nearly all the compounds of Am and Fr from which the hull is built are copies of like elements' compounds, so a missing competing phase is likelier than usual.", "A partly filled 5f shell has several states in r²SCAN, and a calculation can end in one that is up to 0.1 eV per atom above the lowest, with another gap and another ranking of the magnetic orders. In our tests, r²SCAN's volumes for metals with moments on americium ran from 4 to 15% too large. In our tests against measurement, r²SCAN bound trivalent americium too weakly, by about 0.8 eV for each Am atom, and tetravalent by 0.4. So it can make americium divalent where it really isn't.", "The ground state's moments on americium are the spins alone, without the orbital moments that spin–orbit coupling brings. In trivalent americium, the usual kind, the orbital moment cancels the spin, so americium may really have no moment.", "DFT can miss strong correlation in the 5f bands of americium, so the real states at the Fermi level may be quite different.", "Without a U, r²SCAN+rVV10 can turn an insulating oxide or halide with moments into a metal.", "r²SCAN+rVV10 can give a metal moments that are too large, or that the real one lacks, and can choose the wrong order."], "caution": "The crystal's structure or ground state is in some doubt; see the notes after the results.", "values": {"mean_charges_e": {"Fr": 0.86, "Ag": 0.44, "Am": 1.6, "I": -0.62}, "mean_basin_volumes_Å3": {"Fr": 47.7, "Ag": 19.7, "Am": 22.2, "I": 50.3}}, "structure": {"cell": {"a": 12.071}, "sites": [["Fr", "8c", 0.25, 0.25, 0.25], ["Ag", "4a", 0, 0, 0], ["Am", "4b", 0.5, 0.5, 0.5], ["I", "24e", 0.2457, 0, 0]], "relaxed_in": "r²SCAN+rVV10", "starting_structure": "a guess, made by putting other elements into another crystal's structure, with its cell estimated from like compounds, by learned potentials and a fit to DFT's volumes"}, "ground_state": {"method": "r²SCAN+rVV10", "program": "our DFT code", "energy_above_hull_meV_per_atom": 6, "magnetic_order": "ferromagnetic", "kind_of_order_is_decided_in_this_method": false}, "notes_on_the_results": {"notes": ["The remaining notes are on the crystal's structure and ground state.", "The magnetic order is undecided, since the lowest states are too close to rank with confidence."]}, "run_times": {"this_property": ["Our DFT code, r²SCAN+rVV10 single point with Bader charges (10 atoms, 6×6×6 k-mesh, spin-polarised): 41 s on 16 vCPUs (Intel Xeon)."]}}